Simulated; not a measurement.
{"title": "H* + H* → H₂(g), at the two atoms of one dimer (Si–H and Si–H) on Si₀.₅Ge₀.₅(001)-2×1, strained to the lattice of Si (−2.0%)", "sort": "recombinative desorption", "process": "epitaxy on Si₀.₅Ge₀.₅ from the vapour, or its doping, pretreatment or contamination", "equation": "H* + H* → H₂(g)", "surface": "Si₀.₅Ge₀.₅(001)-2×1, strained to the lattice of Si (−2.0%): rows of dimers, eight to a cell. It is clean but for the reacting site. The site is the two atoms of one dimer (Si and Si), which each bear H. In the equation, * marks a group on the surface.", "series": [{"series": "recombinative desorption, as the crystal changes (reaction: H* + H* → H₂(g); face: (001)-2×1; cover of the other sites: none; strain: that of growth on Si; at the two atoms of one dimer (Si–H and Si–H))", "what_changes": "the crystal", "here": "Si₀.₅Ge₀.₅"}, {"series": "recombinative desorption, as the reaction changes (crystal: Si₀.₅Ge₀.₅; face: (001)-2×1; cover of the other sites: none; site: the two atoms of one dimer; strain: that of growth on Si)", "what_changes": "the reaction", "here": "H* + H* → H₂(g), at the two atoms of one dimer (Si–H and Si–H)"}, {"series": "recombinative desorption, as the cover of the other sites changes (reaction: H* + H* → H₂(g); crystal: Si₀.₅Ge₀.₅; face: (001)-2×1; strain: that of growth on Si; at the two atoms of one dimer (Si–H and Si–H))", "what_changes": "the cover of the other sites", "here": "none"}, {"series": "recombinative desorption, as the site changes (reaction: H* + H* → H₂(g); crystal: Si₀.₅Ge₀.₅; face: (001)-2×1; cover of the other sites: none; strain: that of growth on Si)", "what_changes": "the site", "here": "at the two atoms of one dimer (Si–H and Si–H)"}, {"series": "recombinative desorption, as the site's atoms change (reaction: H* + H* → H₂(g); crystal: Si₀.₅Ge₀.₅; face: (001)-2×1; cover of the other sites: none; site: the two atoms of one dimer; strain: that of growth on Si)", "what_changes": "the site's atoms", "here": "at the two atoms of one dimer (Si–H and Si–H)"}, {"series": "recombinative desorption, as the strain changes (reaction: H* + H* → H₂(g); crystal: Si₀.₅Ge₀.₅; face: (001)-2×1; cover of the other sites: none; at the two atoms of one dimer (Si–H and Si–H))", "what_changes": "the strain", "here": "that of growth on Si"}], "method": {"slab": "The slab has 7 atomic layers, and was built, before its strain, at the weighted mean of the r²SCAN+rVV10 lattice constants of Si and Ge. Its atoms are in one fixed random arrangement, apart from the site's, and other arrangements would give other values. Its lowest two layers are held, as is the underside's ending of H. The top's reconstruction and cover were chosen, and weren't tested against others. For this record DFT relaxed all but the 64 held atoms of the slab's 146 (Ge₅₅Si₅₇H₃₄), in a periodic cell of 15.37 by 15.37 Å at 90° (2.36 nm²) that is 25 Å high.", "dft": "Plane-wave PAW DFT in our DFT code, with a cutoff of 510 eV (around which the plane waves fade out), the single k-point (0.25, 0.25), Gaussian smearing of 0.02 eV and a dipole correction. Each gas is one molecule in a box, at the same cutoff. Structures were converged on r²SCAN+rVV10's own forces, to 0.03 eV/Å unless a doubt says otherwise, by our optimiser, in which a learned potential only chooses the next point. Each energy is then a single point with a search for lower electronic states, magnetic ones included. The values in HSE06-D3(BJ), rev-vdW-DF2 and RPBE are such single points on r²SCAN+rVV10's structures, and not those methods' own minima or saddles. RPBE has no dispersion term, so can put a state that dispersion binds, as it does a large adsorbed molecule, far too high.", "search": "Paths were searched with the potential PET-MAD (PET-MAD-S 1.6, learned from r²SCAN without spin), with D3(BJ) added. From 3 choices of reacting atoms it relaxed 96 poses with the bonds half made, tried to climb from 3 of them to saddles, and drove the bonds from 10 other starts, and found 12 paths, repeats included. 2 of the lowest paths were then tried in DFT. The record gives one that runs downhill from the gas if there is one, and otherwise the lowest, preferring those without side reactions. Each saddle has a negative curvature in DFT, and was followed down on both sides. A lower path, or another reaction altogether, may exist.", "zero_point_terms": "They are harmonic, from the vibrations of 8 atoms at and around the reacting bonds, with all the others held. Each is for r²SCAN+rVV10's own states, and needn't suit a method whose value is between others."}, "known_errors": ["This sort of step missed our check against measurements. Against 6 measured barriers to the desorption of H₂ from Si, Ge and diamond, and of HCl and HBr from Ge, with zero-point terms added and the lowest of our mechanisms for each, r²SCAN+rVV10 was off by 0.33 eV on average (15% of their mean size), and too high in 4. On the same structures the error was 0.34 eV (15%) in HSE06-D3(BJ), 0.43 eV (19%) in rev-vdW-DF2, 0.49 eV (21%) in RPBE. Of 8 differences over 0.3 eV between those cases, r²SCAN+rVV10 had the right sign in 8, and was off by 0.63 eV (39%) on average. Most of the references rest on desorption peaks with an assumed prefactor, and are uncertain by about 15%. The largest misses, on diamond, are each for one mechanism. ", "In 94 random steps of this kind, a second search with two to four times the tries found a path more than 0.1 eV lower, or one with no barrier, in 6, where barriers averaged 1.0 eV. Six slower ones hadn't ended, and neither search can find a mechanism that wasn't among its routes.", "On our structures, mostly of non-metals, VASP's single points repeated 133 of r²SCAN+rVV10's barriers to 0.008 eV on average (1% of their mean size), and 159 reaction energies to 0.012 eV (1%). A finer k-mesh moved such values by under 0.01 eV on average (under 1%), and by 0.17 eV at most.", "Energies are electronic ones, extrapolated to no smearing, with no zero-point, thermal or entropy terms and no spin–orbit coupling. They hold for this slab and coverage, and the slab's size wasn't varied for this case."], "reacting_bonds": {"site_and_mechanism": "the two groups join and leave", "bonds_to_form": ["H145–H146"], "bonds_to_break": ["Si11–H145", "Si12–H146"], "pairs_that_the_search_drew_together": ["Si12–H145"]}, "outcome": "One saddle was found on the path.", "values": [{"quantity": "barrier", "definition": "The energy of the saddle less that of the surface before the step.", "eV": {"r²SCAN+rVV10": 2.47, "HSE06-D3(BJ)": 2.42, "rev-vdW-DF2": 2.29, "RPBE": 2.3}, "agreement": "The slab's 3 methods with dispersion span 0.18 eV, or 7% of r²SCAN+rVV10's value.", "zero_point_term_to_add_eV": {"r²SCAN+rVV10": -0.1}}, {"quantity": "reverse barrier", "definition": "The energy of the saddle less that of the path's end.", "eV": {"r²SCAN+rVV10": 0.52, "HSE06-D3(BJ)": 0.57, "rev-vdW-DF2": 0.67, "RPBE": 0.74}, "agreement": "The slab's 3 methods with dispersion span 0.15 eV, or 29% of r²SCAN+rVV10's value.", "zero_point_term_to_add_eV": {"r²SCAN+rVV10": 0.0}}, {"quantity": "reaction energy", "definition": "The energy of the products apart less that of the surface before the step. It's negative where the step releases energy. The surface after is the lowest of 3 relaxed forms.", "eV": {"r²SCAN+rVV10": 2.0, "HSE06-D3(BJ)": 1.94, "rev-vdW-DF2": 1.68, "RPBE": 1.53}, "agreement": "The slab's 3 methods with dispersion agree on the sign, and span 0.32 eV, or 16% of r²SCAN+rVV10's value. RPBE, without dispersion, has the same sign as r²SCAN+rVV10.", "zero_point_term_to_add_eV": {"r²SCAN+rVV10": -0.16}}, {"quantity": "reaction energy before anything leaves", "definition": "The energy of the path's end less that of the surface before the step.", "eV": {"r²SCAN+rVV10": 1.94, "HSE06-D3(BJ)": 1.85, "rev-vdW-DF2": 1.62, "RPBE": 1.56}, "agreement": "The slab's 3 methods with dispersion agree on the sign, and span 0.32 eV, or 16% of r²SCAN+rVV10's value. RPBE, without dispersion, has the same sign as r²SCAN+rVV10.", "zero_point_term_to_add_eV": {"r²SCAN+rVV10": -0.11}}, {"quantity": "desorption energy of what leaves", "definition": "The energy of the products apart less that of the path's end. It includes the surface's relaxation afterwards, and no barrier to it was searched for.", "eV": {"r²SCAN+rVV10": 0.06, "HSE06-D3(BJ)": 0.1, "rev-vdW-DF2": 0.06, "RPBE": -0.03}, "agreement": "The slab's 3 methods with dispersion agree on the sign, and span 0.04 eV.", "zero_point_term_to_add_eV": {"r²SCAN+rVV10": -0.05}}], "rate_constants": {"about": "log₁₀ of rates in s⁻¹ over one saddle at one site, by harmonic transition-state theory. Each takes its method's energies, and r²SCAN+rVV10's quantum vibrations of the atoms that the zero-point terms cover, with those under 50 cm⁻¹ raised to that. The spread is that of the methods with dispersion. It isn't the whole error, since tunnelling, other paths, anharmonic motion and the other atoms' entropy are left out. None is given where a barrier is too low for the theory, or from a molecule that the method binds by under 3kT. They haven't been checked against measurements, and aren't rates of growth or etching.", "tables": [{"of": "From the surface before the step over the saddle.", "rates": [{"celsius": 400, "log10_per_second": {"r²SCAN+rVV10": -4.4, "HSE06-D3(BJ)": -4.1, "rev-vdW-DF2": -3.1, "RPBE": -3.2}, "spread_in_decades": 1.3}, {"celsius": 600, "log10_per_second": {"r²SCAN+rVV10": -0.3, "HSE06-D3(BJ)": -0.1, "rev-vdW-DF2": 0.7, "RPBE": 0.6}, "spread_in_decades": 1.0}, {"celsius": 800, "log10_per_second": {"r²SCAN+rVV10": 2.3, "HSE06-D3(BJ)": 2.5, "rev-vdW-DF2": 3.1, "RPBE": 3.1}, "spread_in_decades": 0.8}, {"celsius": 1000, "log10_per_second": {"r²SCAN+rVV10": 4.1, "HSE06-D3(BJ)": 4.2, "rev-vdW-DF2": 4.8, "RPBE": 4.7}, "spread_in_decades": 0.7}]}]}, "notes": ["Some of this surface's bare mixed dimers have Si up, as a row's tilts were started alternating. ", "HSE06-D3(BJ)'s values are less sure, since the program warned of the surface before the step, the saddle, the path's end and the surface after the step (dispersion reference change)."], "states": {"about": "All of these are r²SCAN+rVV10's, unless a key names another method. An atom's number is its place in the cell, and a bonded neighbour is any atom within about 1.3 times the sum of the covalent radii, which at a saddle can be a mere contact. Energies count from the surface before the step, with any arriving gas far away. An imaginary wavenumber is from DFT's curvature along a direction that the optimiser's model gave, so its size is a lower limit. Stiff vibrations are the harmonic ones above 1300 cm⁻¹, of the atoms around the reacting bonds alone. Bader's charges are left out where their basins were doubtful, and on a slab with covalent bonds between like atoms, where their signs can mislead. Löwdin's are on another scale, and are too positive by the electrons that their orbitals miss, as their mean shows. A slab's gap and edges are those of the whole thin slab at its k-points, surface states and underside included, so they aren't the material's own. Those points omit Γ, so they can overstate even the slab's gap, and serve only to compare states. Where a molecule has no bound empty level, its LUMO is a state of its box. The dipole is the whole cell's, and is positive where its positive end is on top.", "in_order": [{"state": "the surface before the step", "is": "a minimum", "energy_eV": 0.0, "lengths_Å": {"H145–H146": 3.49, "Si11–H145": 1.49, "Si12–H146": 1.49, "Si12–H145": 3.29}, "stiff_vibrations_per_cm": [2161, 2172], "bonded_neighbours_Å": {"Si11": "H145 1.49, Si27 2.35, Si12 2.39, Ge23 2.39", "Si12": "H146 1.49, Ge28 2.38, Ge24 2.38, Si11 2.39", "H145": "Si11 1.49", "H146": "Si12 1.49"}, "loewdin_charges_e": {"Si11": 0.19, "Si12": 0.2, "H145": -0.04, "H146": -0.04, "mean of all atoms": 0.03}, "gap_eV": {"r²SCAN+rVV10": 0.79, "HSE06-D3(BJ)": 1.18}, "band_edges_from_the_vacuum_eV": {"r²SCAN+rVV10": {"highest_filled": -5.23, "lowest_empty": -4.44}, "HSE06-D3(BJ)": {"highest_filled": -5.38, "lowest_empty": -4.2}}, "dipole_e_Å": -0.18}, {"state": "the path's start", "is": "a minimum", "energy_eV": 0.0, "lengths_Å": {"H145–H146": 3.48, "Si11–H145": 1.49, "Si12–H146": 1.49, "Si12–H145": 3.28}}, {"state": "the saddle", "is": "a saddle", "energy_eV": 2.47, "lengths_Å": {"H145–H146": 1.0, "Si11–H145": 2.02, "Si12–H146": 1.66, "Si12–H145": 1.72}, "angles_deg": {"Si11–H145–H146": 151, "Si12–H146–H145": 76}, "imaginary_wavenumber_per_cm": 942, "stiff_vibrations_per_cm": [1437, 1790], "bonded_neighbours_Å": {"Si11": "Si27 2.37, Si12 2.45, Ge23 2.42", "Si12": "H146 1.66, H145 1.72, Ge28 2.37, Ge24 2.37, Si11 2.45", "H145": "H146 1.00, Si12 1.72", "H146": "H145 1.00, Si12 1.66"}, "loewdin_charges_e": {"Si11": -0.15, "Si12": 0.27, "H145": 0.15, "H146": 0.05, "mean of all atoms": 0.04}, "gap_eV": {"r²SCAN+rVV10": 0.8, "HSE06-D3(BJ)": 1.18}, "dipole_e_Å": -0.16}, {"state": "the path's end", "is": "a minimum", "energy_eV": 1.94, "lengths_Å": {"H145–H146": 0.75, "Si11–H145": 3.93, "Si12–H146": 3.1, "Si12–H145": 3.04}, "stiff_vibrations_per_cm": [4365], "bonded_neighbours_Å": {"Si11": "Si12 2.34, Si27 2.38, Ge23 2.42", "Si12": "Si11 2.34, Ge24 2.35, Ge28 2.36", "H145": "H146 0.75", "H146": "H145 0.75"}, "loewdin_charges_e": {"Si11": -0.11, "Si12": 0.28, "H145": 0.04, "H146": 0.04, "mean of all atoms": 0.04}, "gap_eV": {"r²SCAN+rVV10": 0.79, "HSE06-D3(BJ)": 1.17}, "dipole_e_Å": -0.22}, {"state": "the surface after the step", "is": "a minimum", "bonded_neighbours_Å": {"Si11": "Si12 2.34, Si27 2.38, Ge23 2.42", "Si12": "Si11 2.34, Ge24 2.35, Ge28 2.36"}, "loewdin_charges_e": {"Si11": -0.1, "Si12": 0.27, "mean of all atoms": 0.04}, "gap_eV": {"r²SCAN+rVV10": 0.79, "HSE06-D3(BJ)": 1.16}, "band_edges_from_the_vacuum_eV": {"r²SCAN+rVV10": {"highest_filled": -5.28, "lowest_empty": -4.5}, "HSE06-D3(BJ)": {"highest_filled": -5.42, "lowest_empty": -4.26}}, "dipole_e_Å": -0.24}, {"state": "the leaving gas", "is": "a molecule of H₂", "lengths_Å": {"H145–H146": 0.74}, "stiff_vibrations_per_cm": [4431], "bonded_neighbours_Å": {"H145": "H146 0.74", "H146": "H145 0.74"}, "loewdin_charges_e": {"H145": 0.04, "H146": 0.04, "mean of all atoms": 0.04}, "homo_lumo_gap_eV": {"r²SCAN+rVV10": 10.91, "HSE06-D3(BJ)": 11.49}}]}, "structures": {"about": "Positions in Å of the reacting groups and the atoms that hold them, with the vacuum along +z. The slab is periodic in its plane, so two bonded atoms may be printed a cell apart. The minima and saddles are r²SCAN+rVV10's.", "the path's start": "Si11 8.52 7.79 15.32; Si12 10.90 7.74 15.29; Ge23 7.80 5.85 14.13; Ge24 11.46 5.72 14.16; Si27 7.84 9.62 14.01; Ge28 11.46 9.68 14.03; H145 7.94 7.85 16.69; H146 11.42 7.81 16.69", "the saddle": "Si11 8.36 7.80 15.57; Si12 10.73 7.73 14.97; Ge23 7.81 5.91 14.16; Ge24 11.46 5.63 14.13; Si27 7.85 9.56 14.06; Ge28 11.46 9.77 14.00; H145 10.11 7.84 16.57; H146 11.12 7.83 16.58", "the path's end": "Si11 8.34 7.81 15.62; Si12 10.54 7.70 14.83; Ge23 7.79 5.94 14.18; Ge24 11.49 5.65 14.19; Si27 7.84 9.54 14.06; Ge28 11.47 9.71 14.02; H145 11.71 8.11 17.61; H146 12.39 8.07 17.30"}, "run_times": ["relaxations with the learned potential PET-MAD and D3(BJ) (146 atoms): 61 s on 8 vCPUs (AMD EPYC).", "r²SCAN+rVV10 relaxation in our DFT code, with the learned potential PET-MAD choosing the steps, 6 runs (144 to 146 atoms): 57 to 84 s each on 16 vCPUs (AMD EPYC).", "r²SCAN+rVV10 single point in our DFT code, with a search for lower electronic states, 10 runs (144 to 146 atoms): 164 to 497 s each on 16 vCPUs (AMD EPYC, Intel Xeon).", "search for the step's paths with the learned potential PET-MAD and D3(BJ) (146 atoms): 785 s on 16 vCPUs (AMD EPYC).", "r²SCAN+rVV10 search for saddles and their ends in our DFT code, with the learned potential PET-MAD choosing the steps (146 atoms): 1,515 s on 16 vCPUs (AMD EPYC).", "r²SCAN+rVV10 relaxation of a molecule in our DFT code, with the learned potential PET-MAD choosing the steps (2 atoms): 16 s on 8 vCPUs (AMD EPYC).", "r²SCAN+rVV10 single point of a molecule in our DFT code, with a search for lower electronic states (2 atoms): 18 s on 8 vCPUs (AMD EPYC).", "rev-vdW-DF2 single point of a molecule in our DFT code, with a search for lower electronic states (2 atoms): 12 s on 8 vCPUs (AMD EPYC).", "RPBE single point of a molecule in our DFT code, with a search for lower electronic states (2 atoms): 7 s on 8 vCPUs (AMD EPYC).", "HSE06-D3(BJ) single point of a molecule in our DFT code, with a search for lower electronic states (2 atoms): 10 s on 8 vCPUs (AMD EPYC).", "rev-vdW-DF2 single point in our DFT code, with a search for lower electronic states (146 atoms): 90 s on 16 vCPUs (AMD EPYC).", "RPBE single point in our DFT code, with a search for lower electronic states (146 atoms): 74 s on 16 vCPUs (AMD EPYC).", "HSE06-D3(BJ) single point in our DFT code, with a search for lower electronic states (146 atoms): 32 s on one H200.", "rev-vdW-DF2 single points on 3 structures in our DFT code, with a search for lower electronic states (146 atoms): 284 s on 16 vCPUs (AMD EPYC).", "RPBE single points on 3 structures in our DFT code, with a search for lower electronic states (146 atoms): 250 s on 16 vCPUs (AMD EPYC).", "HSE06-D3(BJ) single points on 3 structures in our DFT code, with a search for lower electronic states (146 atoms): 79 s on one H200.", "r²SCAN+rVV10 force constants by finite differences in our DFT code, 4 runs (144 to 146 atoms): 637 to 877 s each on 16 vCPUs (AMD EPYC).", "r²SCAN+rVV10 force constants by finite differences in our DFT code (2 atoms): 23 s on 8 vCPUs (AMD EPYC)."]}